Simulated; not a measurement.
{"formula": "AgZn2GaO4", "space_group": "I-42m", "property": "point defect", "of": {"defect": "Sr on Ag's site"}, "method": {"name": "r²SCAN supercell at one k-point, searched from several starting structures in PBEsol, corrected for its size, and set against HSE06's band edges", "program": "VASP 6.6.1, with our DFT code for the band edges and the permittivity, and pydefect 0.10.1 for the correction"}, "notes": ["Charges from +1 to −1 were calculated, in a supercell of 64 atoms whose images lie 9.7 Å apart. There, at one mean-value k-point, away from Γ, VASP relaxed eight defect structures with PBEsol, and then, with r²SCAN, the best at each charge that the defect held. A relaxation stops, often at its first step in the second functional, once it is predicted to gain under 4 meV more in the first or 8 meV in the second, and that gain is counted. One that runs out of steps may have up to 50 meV left. The size correction (after Kumagai and Oba) uses a static permittivity of 9.4 to 10.9 by axis.", "Only the nearest neighbours are listed, so longer bonds may be left out.", "The remaining notes are on the crystal's structure and ground state.", "r²SCAN puts Cu's and Ag's filled d levels too high, so such a compound's gap is typically 0.8 to 1.5 eV too narrow, and can close."], "caution": "Some of these results are doubtful; see the notes after them.", "values": {"host_band_gap_eV": 1.65, "stable_charges": [1, 0], "further_charges_may_be_stable": true, "transition_levels": [{"charges": "+1/0", "above_valence_band_eV": 1.62, "below_conduction_band_eV": 0.03, "kind": "shallow donor"}], "formation_energy_with_fermi_level_at_valence_band_top_eV": {"+1": -0.63, "0": 0.99}, "formation_energy_with_fermi_level_in_mid_gap_eV": 0.19, "growth_for_these_energies": {"chemical_potentials_from_elements_at_0_K_eV": {"Sr": -5.84, "Ag": 0.0}, "in_equilibrium_with": ["the phases into which the crystal would decompose, in its place", "elemental Ag", "solid ZnO from the Materials Project", "solid AgGaO₂ from the Materials Project", "solid SrGa₂O₄ from the Materials Project", "solid ZnGa₂O₄ from the Materials Project"]}}, "structure": {"cell": {"a": 4.84, "c": 8.588}, "sites": [["Ag", "2a", 0, 0, 0], ["Zn", "4d", 0, 0.5, 0.25], ["Ga", "2b", 0, 0, 0.5], ["O", "8i", 0.2091, 0.2091, 0.3637]], "relaxed_in": "r²SCAN", "starting_structure": "a calculated one from the Alexandria database"}, "ground_state": {"method": "r²SCAN", "program": "our DFT code", "energy_above_hull_meV_per_atom": 79, "magnetic_order": "none"}, "notes_on_the_results": {"notes": ["Aligned by the mean electrostatic potential, HSE06's valence-band top lies 0.85 eV below r²SCAN's, and its conduction-band bottom 0.36 eV above r²SCAN's, whose gap is 0.44 eV with the supercell's settings. Unless it is said below, a deep level stays put while those edges move, so its depth changes by that edge's shift.", "The level (+1/0) is shallow: no deeper state of its electron was found by a search that began in PBEsol, and a hydrogen-like model with a calculated band mass of 0.19 free-electron masses binds it by roughly 0.027 eV.", "At a charge of +1, it has 4 O at 2.35 Å, where Ag had 4 O at 2.31 Å.", "By these energies the crystal can't form from O₂ at 1000 K and 1 bar (−1.10 eV for O), so, of the growths that its competing phases allow, the one that needs the least of that gas is taken, whether or not it is the best. These energies put the crystal 79 meV per atom above its competing phases of other formulas, so it is taken as level with them, which narrows the chemical potentials' range or fixes them.", "At a charge of −1 the extra electrons spread widely from each of the search's usual starting structures that settled in PBEsol, whose conduction band lies too low. So three distorted starting structures were relaxed again at a k-point where that band lies 1.03 eV higher. None gave a settled structure with those electrons localised in the gap. A DX centre isn't ruled out.", "With the Fermi level less than 0.63 eV above the valence-band top its energy is below zero, so it would form until it had pushed the Fermi level back. No growth is in equilibrium with so unstable a crystal. Its own atoms' chemical potentials are on average 0.08 eV higher than those that are used, and one element's may be many times that, which would shift the formation energies, but not the levels."], "on_the_method": {"known_error": "Twenty donors' levels were 0.15 eV from measured ones on average, but the seven deeper than 0.1 eV were 0.4 off and the worst 1.4; formation energies were 0.5 eV off for Schottky and Frenkel pairs, nearly all in halides, and a like calculation of neutral oxygen vacancies was 0.8 eV off."}}, "run_times": {"this_property": ["Our DFT code, r²SCAN single point (8 atoms, 5×5×5 k-mesh): 4 s on 4 vCPUs (AMD EPYC 9R45).", "Our DFT code, HSE06 single point (8 atoms, 6×6×6 k-mesh): 22 s on 16 vCPUs (AMD EPYC).", "Our DFT code, r²SCAN single point with band energies (8 atoms, 6×6×6 k-mesh, bands at 4 k-points): 7 s on 4 vCPUs (AMD EPYC).", "Our DFT code, r²SCAN DFPT Γ-point phonons, permittivity and Born charges with their ground state (8 atoms, 432 k-points, 12×12×12 k-mesh for the density and further k-points of its own for the field's response): 2.1 min on 16 vCPUs (AMD EPYC).", "pydefect, finite-size charge corrections, 7 runs: 2 s each on 4 vCPUs, summing to 14 s.", "Its runs, timed or not, include those on the perfect crystal, and any on an element, but not those behind its hull of competing phases."]}}